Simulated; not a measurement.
{"material": "A free film of rutile (P4₂/mnm) GeO2 with (110) faces, 6 layers of cations thick, at its crystal's own lattice, bare", "series": ["A free film of a compound in the phase rutile (P4₂/mnm) with (110) faces, 6 layers of cations thick, at its crystal's own lattice, bare. What changes is the compound.", "A free film of rutile (P4₂/mnm) GeO2 with (110) faces, at its crystal's own lattice, bare. What changes is the thickness.", "A free film of rutile (P4₂/mnm) GeO2 with (110) faces, 6 layers of cations thick, at its crystal's own lattice, bare. What changes is the cell, in which a larger one allows more reconstructions."], "method": "Plane-wave PAW DFT in VASP 6.6.1, with static nuclei and a 600 eV cutoff, on a neutral periodic film of Ge12O24 with 14 Å of vacuum and a dipole correction. It was cut from the crystal's r²SCAN+rVV10 structure (indexed on a cell of 4.404, 4.404 and 2.875 Å at 90.0°, 90.0° and 90.0°), with a face of 2.875 × 6.228 Å at 90.0°. Energies are on a 3×3 k-mesh that is shifted off Γ. Levels are on a 6×4 one with Γ, which can miss a band's edge, and so are HSE06's energies, as differences from r²SCAN+rVV10's. One-shot HSE06 is HSE06's energy and levels on r²SCAN+rVV10's orbitals, without self-consistency. There is no vibrational energy, substrate or electrode. The learned potential PET-MAD, with an electrostatic term of ours, relaxed 144 arrangements of a face on 1 cut between the layers of cations, with the inside held, and then 10 whole films. With its steps, r²SCAN+rVV10 relaxed 1 structure. No larger cell was searched, and no other phase unless the film fell into it. Every atom was free, with no symmetry. The other functionals' values are single points on that structure and on its crystal's. By our own marks, a film keeps its phase if at most a twentieth of its middle layers' bonds break, as few are new, and as vectors they lie within 0.35 Å of the crystal's on average. A bond that moves by over 1.2 Å counts as broken.", "known_errors": ["r²SCAN+rVV10's bare surface energies, as means over Wulff shapes, against 17 measured on oxides, nearly all by calorimetry on powders: 28% off on average (our mark is 25%), and 7 are too large in size; the changes between them are 79% off (mark 50%), and 37 of 49 go the right way. This missed our marks. The measurements disagree too: monoclinic ZrO2 has 3.45 J/m² by its heat of solution (Radha et al., 2009), and 1.93 by that of adsorbing water (Drazin and Castro, 2015).", "r²SCAN+rVV10's shifts of the outer atoms, against 18 from diffraction on TiO2, Al2O3, MgO and ZnO: 64% off on average (our mark is 40%), and 12 are too large in size; 16 of 18 have the right sign. This missed our marks.", "The crystals' ionisation energies in HSE06, one-shot or self-consistent, against 9 from photoemission on oxides and GaN: 7% off on average (our mark is 10%), and 3 are too large in size; the changes between them are 71% off (mark 50%), and 24 of 27 go the right way. This missed our marks.", "A search with twice the effort, from another seed, found a lower form, by over 0.02 J/m², in 0 of 40 bare films that keep their phase. The largest gain was 0.00 J/m², or 0% of their mean surface energy.", "The records give the forms so found, but a film with no such start may have missed as much.", "In PBEsol, Quantum ESPRESSO's energies for each area differ from VASP's by 1.1% on average, in 82 of our bare films.", "On average over the 15 of our bare GeO2 films that had both, one-shot HSE06 differs from self-consistent HSE06 by 0.5% in the energy for each area, +0.01 eV (+0.1%) in the ionisation energy and -0.02 eV (-0.6%) in the gap."], "thickness_at_the_crystal's_density_nm": 1.87, "r²SCAN+rVV10_phase": "Of the 30 bonds that its middle has as cut, it has broken 0, and it has made 0 new. As vectors they lie 0.03 Å from the crystal's. The coordination there is 6.0. So it keeps its phase.", "energies": {"about": "The film's energy over that of its crystal, for the area of its two faces, so it's their mean.", "surface_energy_J_per_m2": {"r²SCAN+rVV10": 1.452, "r²SCAN": 1.186, "PBEsol": 1.027, "LDA": 1.299, "one-shot HSE06": 1.056, "spread_as_percent_of_the_main_value": 29}, "the_compound's_usual_phase": "rutile (P4₂/mnm)", "the_film's_energy_over_that_phase's_crystal_meV_per_cation": {"r²SCAN+rVV10": 270.5, "r²SCAN": 220.8, "PBEsol": 191.3, "LDA": 242.0, "one-shot HSE06": 196.7}}, "r²SCAN+rVV10_stress": {"about": "The film's stress beyond its crystal's, as the mean of its two faces. It's positive where a face would shrink, and x is along the cell's first axis.", "surface_stress_N_per_m": {"xx": 4.53, "yy": -1.56, "xy": 0.0}}, "levels_eV": {"the_top's_vacuum_over_the_bottom's": {"r²SCAN+rVV10": 0.0, "r²SCAN": 0.0, "PBEsol": 0.0, "LDA": 0.0}, "about_the_edges": "Against the vacuum beside each face. The film's own edges are its last filled and first empty levels, wherever in the film they lie. The crystal's edges are those of the bulk, placed by the mean potential at the middle layers' cations, so they leave out surface states and confinement.", "the_film's_own_edges": {"r²SCAN+rVV10": {"top": {"ionisation_energy": 8.21, "electron_affinity": 6.05}, "bottom": {"ionisation_energy": 8.21, "electron_affinity": 6.05}, "gap": 2.16}, "one-shot HSE06": {"top": {"ionisation_energy": 9.09, "electron_affinity": 5.75}, "bottom": {"ionisation_energy": 9.09, "electron_affinity": 5.74}, "gap": 3.34}}, "the_crystal's_edges": {"r²SCAN+rVV10": {"top": {"ionisation_energy": 8.48, "electron_affinity": 6.02}, "bottom": {"ionisation_energy": 8.48, "electron_affinity": 6.01}, "gap": 2.46}, "one-shot HSE06": {"top": {"ionisation_energy": 9.38, "electron_affinity": 5.7}, "bottom": {"ionisation_energy": 9.37, "electron_affinity": 5.7}, "gap": 3.68}}}, "r²SCAN+rVV10_structure": {"about": "Coordinations are Hoppe's effective ones, with their weighted bond lengths. An anion's charge is Bader's, with its hydrogens'. A face's anions are those down to 1.2 Å under its outer layer of cations.", "space_group_within_0.05_A": "Pmma", "its_cut_leaves_two_like_faces": true, "the_crystal": {"coordination": 6.0, "bond_A": 1.887, "bader_charge_e": 2.6, "anions": ["4 O on 3 cations at 1.89 Å, -1.30 e"]}, "layers_of_cations_from_the_top": {"coordination": [5.3, 6.0, 6.0, 6.0, 6.0, 5.3], "bond_A": [1.871, 1.887, 1.887, 1.887, 1.887, 1.871], "bader_charge_e": [2.51, 2.59, 2.59, 2.59, 2.59, 2.51]}, "spacings_between_them_A": [3.139, 3.124, 3.109, 3.124, 3.139], "their_changes_from_the_crystal's_percent": [0.8, 0.3, -0.2, 0.3, 0.8], "each_face's_anions_and_any_foreign_ones_inside": {"top": ["1 O on 2 cations at 1.79 Å, -1.21 e", "3 O on 3 cations at 1.91 Å, -1.26 e"], "bottom": ["1 O on 2 cations at 1.79 Å, -1.21 e", "3 O on 3 cations at 1.91 Å, -1.26 e"]}, "cell_A": [[2.875, 0.0, 0.0], [0.0, 6.228, 0.0], [0.0, 0.0, 32.1]], "fractional_positions": {"O": "0.0036 0.9987 0.7825; 0.5034 0.6844 0.7470; 0.5034 0.3130 0.7469; 0.0033 0.9987 0.7063; 0.0031 0.4987 0.6819; 0.5030 0.8021 0.6458; 0.5030 0.1954 0.6458; 0.0030 0.4988 0.6067; 0.0029 0.9987 0.5874; 0.5030 0.3049 0.5482; 0.5031 0.6928 0.5482; 0.0030 0.9989 0.5118; 0.0032 0.4983 0.4882; 0.5033 0.8044 0.4519; 0.5033 0.1923 0.4517; 0.0034 0.4984 0.4126; 0.0038 0.9970 0.3933; 0.5039 0.3005 0.3543; 0.5039 0.6937 0.3541; 0.0043 0.9972 0.3181; 0.0047 0.4958 0.2937; 0.5052 0.8101 0.2532; 0.5052 0.1816 0.2529; 0.0059 0.4962 0.2175", "Ge": "0.5036 0.9988 0.7491; 0.0033 0.4987 0.7380; 0.0030 0.9988 0.6484; 0.5029 0.4988 0.6431; 0.5028 0.9990 0.5500; 0.0030 0.4989 0.5469; 0.0033 0.9985 0.4531; 0.5032 0.4986 0.4500; 0.5039 0.9971 0.3569; 0.0038 0.4971 0.3516; 0.0052 0.9960 0.2620; 0.5058 0.4959 0.2509"}}, "run_times": ["a crystal's r²SCAN+rVV10 relaxation in VASP, with steps from PET-MAD (6 atoms): 347 s on 16 vCPUs (AMD EPYC).", "a search of the faces with the learned potential PET-MAD, 2 runs (36 atoms): 103 to 128 s each on 16 vCPUs (AMD EPYC, Intel Xeon).", "a film's r²SCAN+rVV10 relaxation in VASP, with steps from PET-MAD (36 atoms): 1,713 s on 16 vCPUs (AMD EPYC).", "a film's single points in VASP, in r²SCAN+rVV10, r²SCAN, PBEsol and the LDA, with Bader's charges by critic2 (36 atoms): 1,300 s on 16 vCPUs (AMD EPYC).", "a film's one-shot HSE06 single point in VASP, after one in r²SCAN+rVV10 (36 atoms): 2,370 s on 16 vCPUs (AMD EPYC).", "a crystal's single points in VASP, in r²SCAN+rVV10, r²SCAN, PBEsol and the LDA, with Bader's charges by critic2 (6 atoms): 170 s on 8 vCPUs (Intel Xeon).", "a crystal's one-shot HSE06 single point in VASP, after one in r²SCAN+rVV10, 2 runs (6 atoms): 287 to 464 s each on 16 vCPUs (AMD EPYC, Intel Xeon).", "a crystal's single points in VASP, in r²SCAN+rVV10, r²SCAN, PBEsol and the LDA, with Bader's charges by critic2 (6 atoms): 267 s on 16 vCPUs (AMD EPYC)."]}